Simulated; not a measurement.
{"title": "First ligand exchange, on AlN(10-10), with one NH₂ on each top Al and one H on each top N: AlEt₃ monomer binds at N–H and loses Et as C₂H₆", "sort": "first ligand exchange", "process": "Steps of this sort occur in a precursor's half-cycle of atomic layer deposition. These molecules and this surface are one of many combinations that were calculated for comparison, and need not be a working process.", "equation": "N–H* + AlEt₃ → N–AlEt₂* + C₂H₆", "notation": "A star marks what is bound to the surface. Et is ethyl. AlEt₃ arrives as a monomer. Such compounds can form dimers or chains, and the energies leave out what it takes to part those.", "surface": "AlN(10-10), with one NH₂ on each top Al and one H on each top N", "molecules": ["AlEt₃, triethylaluminium", "C₂H₆, ethane"], "series": [{"series": "on several surfaces: AlEt₃ monomer binds at X–H and loses Et as C₂H₆", "what_changes": "the surface", "here": "AlN(10-10), with one NH₂ on each top Al and one H on each top N"}, {"series": "on AlN(10-10), with one NH₂ on each top Al and one H on each top N: AlL₃ binds at N–H and loses L as HL", "what_changes": "the ligand L", "here": "Et (monomer)"}, {"series": "on AlN(10-10), with one NH₂ on each top Al and one H on each top N: AlEt₃ monomer loses one Et after another, the first as it arrives from the gas", "what_changes": "the number of ligands already lost", "here": 0}], "method": {"slab": "The slab was cut from the bulk crystal, with 4 bilayers and the same ending on its back. That and the lowest 2 bilayers are held. The best arrangements from annealing with the learned potential PET-MAD-S were at most 0.01 eV lower in DFT. The cell has r²SCAN+rVV10's own lattice constants. For this record DFT relaxed all but the 72 held atoms of the slab's 144 (Al₄₈N₆₀H₃₆), in a periodic cell of 10.56 by 9.95 Å at 118° (0.93 nm²) that is 32.5 Å high.", "dft": "Plane-wave PAW DFT in our DFT code, with a cutoff of 510 eV (around which the plane waves fade out), the Γ point alone, Gaussian smearing of 0.01 eV and a dipole correction. Each gas is one molecule in a box, at the same cutoff. Structures were converged on r²SCAN+rVV10's own forces, to 0.03 eV/Å unless a doubt says otherwise, by our optimiser, in which a learned potential only chooses the next point. Each energy is then a single point with a search for lower electronic states, magnetic ones included. The values in HSE06-D3(BJ), rev-vdW-DF2, RPBE and ωB97M-V are such single points on r²SCAN+rVV10's structures, and not those methods' own minima or saddles. RPBE has no dispersion term, so can put a state that dispersion binds, as it does a large adsorbed molecule, far too high.", "search": "Paths were searched with the potential PET-MAD (PET-MAD-S 1.6, learned from r²SCAN without spin), with D3(BJ) added. From 28 choices of reacting atoms it relaxed 224 poses with the bonds half made, tried to climb from 32 of them to saddles, and drove the bonds from 20 other starts, and found 30 paths, repeats included. The choices were of these sorts: at an NH₂ bonded to one Al, with that group's own hydrogen; at an NH bonded to three Al, with that group's own hydrogen; at an NH₂ bonded to one Al, with the proton of a neighbour, an NH₂ bonded to one Al; at an NH bonded to three Al, with the proton of a neighbour, an NH₂ bonded to one Al; at an NH₂ bonded to one Al, with the proton of a neighbour, an NH bonded to three Al; at an NH bonded to three Al, with the proton of a neighbour, an NH bonded to three Al; at an NH bonded to three Al, with that group's own hydrogen, from a start that also touches an NH₂ bonded to one Al; at an NH₂ bonded to one Al, with that group's own hydrogen, from a start that also touches an NH bonded to three Al; and 2 more. A second learned potential made 192 further searches for saddles and relaxed 200 poses of the adsorbed gas. The path that is given began as the second potential's proposal. 10 of the lowest paths were then tried in DFT. The record gives one that runs downhill from the gas if there is one, and otherwise the lowest, preferring those without side reactions. Each saddle has a negative curvature in DFT, and was followed down on both sides. A lower path, or another reaction altogether, may exist. Any barrier between the gas and the path's start wasn't searched for in DFT.", "zero_point_terms": "They are harmonic, from the vibrations of 15 atoms at and around the reacting bonds, with all the others held. Each is for r²SCAN+rVV10's own states, and needn't suit a method whose value is between others. None is given for a value whose free molecule isn't wholly among those atoms.", "warnings": "The optimiser's points go through the program's interface for dynamics, which can warn of a trajectory's energy whenever the search jumps to an unrelated structure. A real change of electronic state at a given structure shows against its single point, and is then listed as a doubt."}, "known_errors": ["This sort of step missed our check against measurements. Against 4 measured apparent activation energies, of silanes with silica's OH and of water with Al–CH₃, with zero-point terms added, r²SCAN+rVV10 was off by 0.27 eV on average (31% of their mean size), and too low in 2. On the same structures the error was 0.26 eV (30%) in HSE06-D3(BJ), 0.28 eV (33%) in rev-vdW-DF2, 0.48 eV (56%) in RPBE. Of 5 differences over 0.3 eV between those cases, r²SCAN+rVV10 had the right sign in 3, and was off by 0.45 eV (55%) on average. One reference was measured in supercritical CO₂, and one is our slope through two measured rates. No barrier of a metal precursor, or on a nitride, was checked. As a rough test of energies, one molecule's ligand exchanges in r²SCAN+rVV10 released this share of a whole cycle's measured heat, which includes the film's condensation: 72% for Al₂O₃.", "In 97 random steps of this kind, searched with one potential, a second search with twice the tries found a path more than 0.1 eV lower, or one with no barrier, in 16, where barriers averaged 0.9 eV. Three slower ones hadn't ended, and neither search can find a mechanism that wasn't among its routes.", "On our structures, mostly of non-metals, VASP's single points repeated 133 of r²SCAN+rVV10's barriers to 0.008 eV on average (1% of their mean size), and 159 reaction energies to 0.012 eV (1%). A finer k-mesh moved such values by under 0.01 eV on average (under 1%), and by 0.17 eV at most.", "Energies are electronic ones, extrapolated to no smearing, with no zero-point, thermal or entropy terms and no spin–orbit coupling. They hold for this slab and coverage, and the slab's size wasn't varied for this case."], "reacting_bonds": {"site_and_mechanism": "at an NH₂ bonded to one Al, with that group's own hydrogen, from a start that also touches an NH₂ bonded to one Al", "bonds_to_form": ["H111–C147", "Al145–N109"], "bonds_to_break": ["N109–H111", "Al145–C147"], "pairs_that_the_search_drew_together": ["Al145–N103"]}, "outcome": "One saddle was found on the path.", "values": [{"quantity": "barrier", "definition": "The energy of the saddle less that of the adsorbed complex. The path itself starts 0.21 eV above the latter, and no barrier between those two was calculated.", "eV": {"r²SCAN+rVV10": 1.06, "HSE06-D3(BJ)": 1.11, "rev-vdW-DF2": 1.09, "RPBE": 1.32, "ωB97M-V": 1.2}, "agreement": "The slab's 4 methods with dispersion span 0.14 eV, or 13% of r²SCAN+rVV10's value.", "zero_point_term_to_add_eV": {"r²SCAN+rVV10": -0.06}}, {"quantity": "saddle's energy from the gas", "definition": "The energy of the saddle less that of the reactants apart. It's negative where the saddle lies below the gas's level.", "eV": {"r²SCAN+rVV10": -0.57, "HSE06-D3(BJ)": -0.61, "rev-vdW-DF2": -0.3, "RPBE": 1.29, "ωB97M-V": -0.46}, "agreement": "The slab's 4 methods with dispersion agree on the sign, and span 0.31 eV, or 54% of r²SCAN+rVV10's value. RPBE, without dispersion, has the opposite sign to r²SCAN+rVV10."}, {"quantity": "reverse barrier", "definition": "The energy of the saddle less that of the path's end.", "eV": {"r²SCAN+rVV10": 2.06, "HSE06-D3(BJ)": 2.1, "rev-vdW-DF2": 2.03, "RPBE": 2.26, "ωB97M-V": 2.2}, "agreement": "The slab's 4 methods with dispersion span 0.17 eV, or 8% of r²SCAN+rVV10's value.", "zero_point_term_to_add_eV": {"r²SCAN+rVV10": -0.13}}, {"quantity": "adsorption energy", "definition": "The energy of the adsorbed complex less that of the reactants apart. It's negative where the gas binds, before it reacts. Only places near the reacting sites were searched.", "eV": {"r²SCAN+rVV10": -1.63, "HSE06-D3(BJ)": -1.72, "rev-vdW-DF2": -1.39, "RPBE": -0.02, "ωB97M-V": -1.65}, "agreement": "The slab's 4 methods with dispersion agree on the sign, and span 0.33 eV, or 20% of r²SCAN+rVV10's value."}, {"quantity": "reaction energy", "definition": "The energy of the products apart less that of the reactants apart. It's negative where the step releases energy. The surface after was relaxed from this path's end, and may not be in its lowest form.", "eV": {"r²SCAN+rVV10": -2.3, "HSE06-D3(BJ)": -2.36, "rev-vdW-DF2": -2.05, "RPBE": -1.16, "ωB97M-V": -2.3}, "agreement": "The slab's 4 methods with dispersion agree on the sign, and span 0.31 eV, or 13% of r²SCAN+rVV10's value. RPBE, without dispersion, has the same sign as r²SCAN+rVV10."}, {"quantity": "reaction energy to the lowest product found", "definition": "The same equation's energy, to the lowest product of a separate search over sites and conformers, which a learned potential proposed and DFT relaxed. No path to that product was calculated. This case's series take this value. Its route or site, before it relaxed: at an NH bonded to three Al, with that group's own hydrogen. In it N94 is bonded to Al75, Al77, Al88 and Al145; Al145 is bonded to N94, N103, C154 and C161.", "eV": {"r²SCAN+rVV10": -2.7, "HSE06-D3(BJ)": -2.8, "rev-vdW-DF2": -2.42, "RPBE": -1.25, "ωB97M-V": -2.72}, "agreement": "The slab's 4 methods with dispersion agree on the sign, and span 0.38 eV, or 14% of r²SCAN+rVV10's value. RPBE, without dispersion, has the same sign as r²SCAN+rVV10."}, {"quantity": "reaction energy before anything leaves", "definition": "The energy of the path's end less that of the reactants apart.", "eV": {"r²SCAN+rVV10": -2.63, "HSE06-D3(BJ)": -2.7, "rev-vdW-DF2": -2.33, "RPBE": -0.96, "ωB97M-V": -2.66}, "agreement": "The slab's 4 methods with dispersion agree on the sign, and span 0.37 eV, or 14% of r²SCAN+rVV10's value. RPBE, without dispersion, has the same sign as r²SCAN+rVV10."}, {"quantity": "desorption energy of what leaves", "definition": "The energy of the products apart less that of the path's end. It includes the surface's relaxation afterwards, and no barrier to it was searched for.", "eV": {"r²SCAN+rVV10": 0.33, "HSE06-D3(BJ)": 0.34, "rev-vdW-DF2": 0.29, "RPBE": -0.2, "ωB97M-V": 0.36}, "agreement": "The slab's 4 methods with dispersion agree on the sign, and span 0.07 eV, or 21% of r²SCAN+rVV10's value. RPBE, without dispersion, has the opposite sign to r²SCAN+rVV10."}], "rate_constants": {"about": "log₁₀ of rates in s⁻¹ over one saddle at one site, by harmonic transition-state theory. Each takes its method's energies, and r²SCAN+rVV10's quantum vibrations of the atoms that the zero-point terms cover, with those under 50 cm⁻¹ raised to that. The spread is that of the methods with dispersion. It isn't the whole error, since tunnelling, other paths, anharmonic motion and the other atoms' entropy are left out. None is given where a barrier is too low for the theory, or from a molecule that the method binds by under 3kT. They haven't been checked against measurements, and aren't rates of growth or etching.", "tables": [{"of": "From the adsorbed complex over the saddle. The molecule can desorb instead, so this doesn't rank gases by how readily they react.", "rates": [{"celsius": 100, "log10_per_second": {"r²SCAN+rVV10": -1.2, "HSE06-D3(BJ)": -1.9, "rev-vdW-DF2": -1.6, "RPBE": null, "ωB97M-V": -3.1}, "spread_in_decades": 1.9}, {"celsius": 200, "log10_per_second": {"r²SCAN+rVV10": 1.6, "HSE06-D3(BJ)": 1.0, "rev-vdW-DF2": 1.3, "RPBE": null, "ωB97M-V": 0.1}, "spread_in_decades": 1.5}, {"celsius": 300, "log10_per_second": {"r²SCAN+rVV10": 3.4, "HSE06-D3(BJ)": 2.9, "rev-vdW-DF2": 3.1, "RPBE": null, "ωB97M-V": 2.2}, "spread_in_decades": 1.2}, {"celsius": 400, "log10_per_second": {"r²SCAN+rVV10": 4.6, "HSE06-D3(BJ)": 4.3, "rev-vdW-DF2": 4.4, "RPBE": null, "ωB97M-V": 3.6}, "spread_in_decades": 1.0}]}, {"of": "Backwards from the path's end over the saddle. The molecule can desorb instead, so this doesn't rank gases by how readily they react.", "rates": [{"celsius": 100, "log10_per_second": {"r²SCAN+rVV10": -13.6, "HSE06-D3(BJ)": -14.2, "rev-vdW-DF2": -13.3, "RPBE": null, "ωB97M-V": -15.5}, "spread_in_decades": 2.2}, {"celsius": 200, "log10_per_second": {"r²SCAN+rVV10": -8.1, "HSE06-D3(BJ)": -8.5, "rev-vdW-DF2": -7.8, "RPBE": null, "ωB97M-V": -9.6}, "spread_in_decades": 1.8}, {"celsius": 300, "log10_per_second": {"r²SCAN+rVV10": -4.5, "HSE06-D3(BJ)": -4.8, "rev-vdW-DF2": -4.3, "RPBE": null, "ωB97M-V": -5.7}, "spread_in_decades": 1.4}, {"celsius": 400, "log10_per_second": {"r²SCAN+rVV10": -1.9, "HSE06-D3(BJ)": -2.2, "rev-vdW-DF2": -1.7, "RPBE": null, "ωB97M-V": -3.0}, "spread_in_decades": 1.3}]}]}, "states": {"about": "All of these are r²SCAN+rVV10's, unless a key names another method. An atom's number is its place in the cell, and a bonded neighbour is any atom within about 1.3 times the sum of the covalent radii, which at a saddle can be a mere contact. Energies count from the surface before the step, with any arriving gas far away. An imaginary wavenumber is from DFT's curvature along a direction that the optimiser's model gave, so its size is a lower limit. Stiff vibrations are the harmonic ones above 1300 cm⁻¹, of the atoms around the reacting bonds alone. A slab's gap and edges are those of the whole thin slab at its k-points, surface states and underside included, so they aren't the material's own. Where a molecule has no bound empty level, its LUMO is a state of its box. The dipole is the whole cell's, and is positive where its positive end is on top.", "in_order": [{"state": "the surface before the step", "is": "a minimum", "lengths_Å": {"N109–H111": 1.01}, "stiff_vibrations_per_cm": [1571, 1588, 3470, 3480, 3580, 3583], "bonded_neighbours_Å": {"N103": "H105 1.01, H104 1.02, Al87 1.83", "N109": "H111 1.01, H110 1.01, Al89 1.83", "H111": "N109 1.01"}, "bader_charges_e": {"N103": -1.55, "N109": -1.55, "H111": 0.35}, "gap_eV": {"r²SCAN+rVV10": 4.15, "HSE06-D3(BJ)": 4.92}, "band_edges_from_the_vacuum_eV": {"r²SCAN+rVV10": {"highest_filled": -5.27, "lowest_empty": -1.12}, "HSE06-D3(BJ)": {"highest_filled": -5.93, "lowest_empty": -1.01}}, "dipole_e_Å": 0.0}, {"state": "the arriving gas", "is": "a molecule of AlC₆H₁₅", "lengths_Å": {"Al145–C147": 1.96}, "stiff_vibrations_per_cm": [1432, 2982, 3008], "bonded_neighbours_Å": {"Al145": "C161 1.96, C147 1.96, C154 1.96", "C147": "H151 1.10, H152 1.10, C146 1.53, Al145 1.96"}, "bader_charges_e": {"Al145": 2.32, "C147": -0.7}, "homo_lumo_gap_eV": {"r²SCAN+rVV10": 5.07, "HSE06-D3(BJ)": 5.74}}, {"state": "the adsorbed complex", "is": "a minimum off the path, the lowest that was found with the gas whole, which may lie at another site", "energy_eV": -1.63, "lengths_Å": {"Al145–C147": 2.01, "Al145–N106": 2.04, "Al145–H107": 2.43}, "bonded_neighbours_Å": {"N106": "H107 1.02, H108 1.02, Al88 1.90, Al145 2.04", "H107": "N106 1.02", "Al145": "C154 1.99, C161 2.01, C147 2.01, N106 2.04", "C147": "H151 1.10, H152 1.10, C146 1.54, Al145 2.01"}, "bader_charges_e": {"N106": -1.64, "H107": 0.39, "Al145": 2.39, "C147": -0.62, "sum over the atoms from the gas": 0.0}, "gap_eV": {"r²SCAN+rVV10": 3.42, "HSE06-D3(BJ)": 4.1}, "dipole_e_Å": -0.58, "other_bonds_since_the_reactants": "N106–Al145 formed"}, {"state": "the path's start", "is": "a minimum", "energy_eV": -1.42, "lengths_Å": {"H111–C147": 2.61, "Al145–N109": 2.05, "N109–H111": 1.02, "Al145–C147": 2.0, "Al145–N103": 3.49}}, {"state": "the saddle", "is": "a saddle", "energy_eV": -0.57, "lengths_Å": {"H111–C147": 1.56, "Al145–N109": 2.01, "N109–H111": 1.18, "Al145–C147": 2.32, "Al145–N103": 2.17}, "angles_deg": {"N109–H111–C147": 161, "Al145–C147–H111": 53, "H111–N109–Al145": 66, "C147–Al145–N109": 77}, "imaginary_wavenumber_per_cm": 885, "bonded_neighbours_Å": {"N103": "H104 1.02, H105 1.02, Al87 1.87, Al145 2.17", "N109": "H110 1.02, H111 1.18, Al89 1.83, Al145 2.01", "H111": "N109 1.18, Al145 1.87", "Al145": "H111 1.87, C154 1.99, C161 2.00, C147 2.32, N109 2.01, N103 2.17", "C147": "H151 1.10, H152 1.10, C146 1.53, Al145 2.32"}, "bader_charges_e": {"N103": -1.59, "N109": -1.75, "H111": 0.39, "Al145": 2.42, "C147": -0.46}, "gap_eV": {"r²SCAN+rVV10": 2.59, "HSE06-D3(BJ)": 3.19}, "dipole_e_Å": -0.63}, {"state": "the path's end", "is": "a minimum", "energy_eV": -2.63, "lengths_Å": {"H111–C147": 1.09, "Al145–N109": 1.84, "N109–H111": 3.05, "Al145–C147": 3.93, "Al145–N103": 1.99}, "bonded_neighbours_Å": {"N103": "H104 1.02, H105 1.03, Al87 1.89, Al145 1.99", "N109": "H110 1.01, Al89 1.80, Al145 1.84", "H111": "C147 1.09", "Al145": "N109 1.84, N103 1.99, C154 1.99, C161 1.99", "C147": "H151 1.09, H152 1.09, H111 1.09, C146 1.52"}, "bader_charges_e": {"N103": -1.62, "N109": -1.95, "H111": -0.02, "Al145": 2.43, "C147": 0.05}, "gap_eV": {"r²SCAN+rVV10": 3.36, "HSE06-D3(BJ)": 4.04}, "dipole_e_Å": -0.41}, {"state": "the surface after the step", "is": "a minimum", "lengths_Å": {"Al145–N109": 1.84, "Al145–N103": 1.99}, "stiff_vibrations_per_cm": [1594, 3326, 3492, 3552], "bonded_neighbours_Å": {"N103": "H104 1.02, H105 1.03, Al87 1.89, Al145 1.99", "N109": "H110 1.01, Al89 1.79, Al145 1.84", "Al145": "N109 1.84, N103 1.99, C154 1.99, C161 1.99"}, "bader_charges_e": {"N103": -1.62, "N109": -1.96, "Al145": 2.44}, "gap_eV": {"r²SCAN+rVV10": 3.3, "HSE06-D3(BJ)": 3.99}, "band_edges_from_the_vacuum_eV": {"r²SCAN+rVV10": {"highest_filled": -5.27, "lowest_empty": -1.97}, "HSE06-D3(BJ)": {"highest_filled": -5.85, "lowest_empty": -1.86}}, "dipole_e_Å": -0.45}, {"state": "the leaving gas", "is": "a molecule of C₂H₆", "lengths_Å": {"H111–C147": 1.09}, "stiff_vibrations_per_cm": [1406, 1502, 1503, 3031, 3093, 3094], "bonded_neighbours_Å": {"H111": "C147 1.09", "C147": "H152 1.09, H111 1.09, H151 1.09, C146 1.52"}, "bader_charges_e": {"H111": -0.02, "C147": 0.06}, "homo_lumo_gap_eV": {"r²SCAN+rVV10": 8.37, "HSE06-D3(BJ)": 8.77}}]}, "structures": {"about": "Positions in Å of the reacting groups and the atoms that hold them, with the vacuum along +z. The slab is periodic in its plane, so two bonded atoms may be printed a cell apart. The minima and saddles are r²SCAN+rVV10's.", "the path's start": "Al87 0.61 8.73 17.54; Al89 3.31 10.25 17.52; N103 0.96 8.05 19.18; H104 1.58 8.47 19.86; H105 0.14 7.71 19.67; N109 3.62 10.09 19.39; H110 4.33 9.38 19.59; H111 4.16 10.96 19.52; Al145 2.75 10.22 21.25; C146 4.15 12.87 21.49; C147 4.09 11.45 22.08; H148 4.92 13.50 21.94; H149 4.36 12.84 20.41; H150 3.19 13.38 21.59; H151 3.85 11.54 23.15; H152 5.09 11.01 22.08; C153 -0.23 10.26 21.72; C154 0.93 11.01 21.04; H155 -0.09 10.21 22.80; H156 -1.21 10.72 21.54; H157 -0.29 9.22 21.36; H158 0.75 11.09 19.96; H159 0.95 12.05 21.40; C160 3.87 7.42 21.23; C161 2.88 8.35 21.94; H162 3.54 7.18 20.21; H163 4.87 7.87 21.15; H164 4.02 6.46 21.74; H165 3.18 8.45 22.99; H166 1.90 7.85 21.98", "the saddle": "Al87 0.62 8.75 17.54; Al89 3.33 10.23 17.55; N103 0.93 8.39 19.35; H104 1.56 7.62 19.51; H105 0.04 8.07 19.76; N109 3.43 9.80 19.33; H110 4.07 9.05 19.58; H111 3.60 10.51 20.27; Al145 2.02 9.63 20.75; C146 3.67 12.56 21.43; C147 3.57 11.06 21.73; H148 4.22 13.13 22.19; H149 4.18 12.73 20.47; H150 2.68 13.00 21.34; H151 2.99 10.93 22.65; H152 4.57 10.66 21.97; C153 -0.88 10.21 21.24; C154 0.50 10.87 21.09; H155 -0.85 9.35 21.92; H156 -1.65 10.89 21.63; H157 -1.27 9.82 20.29; H158 0.46 11.65 20.32; H159 0.73 11.41 22.01; C160 3.60 7.20 21.35; C161 2.44 8.05 21.90; H162 3.46 6.93 20.29; H163 4.55 7.74 21.39; H164 3.76 6.26 21.89; H165 2.69 8.35 22.92; H166 1.55 7.41 22.00", "the path's end": "Al87 0.61 8.75 17.50; Al89 3.35 10.21 17.58; N103 0.84 8.36 19.34; H104 1.19 7.42 19.50; H105 -0.12 8.28 19.71; N109 3.46 9.69 19.30; H110 4.36 9.49 19.71; H111 4.55 10.93 21.86; Al145 2.08 9.41 20.49; C146 4.33 13.05 21.43; C147 4.47 11.88 22.40; H148 4.17 13.99 21.97; H149 5.23 13.16 20.82; H150 3.48 12.89 20.75; H151 3.61 11.81 23.06; H152 5.36 11.99 23.02; C153 -0.46 10.47 21.59; C154 0.91 10.92 21.05; H155 -0.35 9.74 22.40; H156 -1.07 11.28 21.98; H157 -1.06 9.97 20.82; H158 0.76 11.63 20.22; H159 1.41 11.52 21.82; C160 3.64 7.10 21.35; C161 2.60 8.10 21.89; H162 3.37 6.73 20.35; H163 4.62 7.57 21.23; H164 3.79 6.22 21.99; H165 2.99 8.57 22.80; H166 1.71 7.55 22.22"}, "run_times": ["search for the step's paths with the learned potential PET-MAD and D3(BJ) (166 atoms): 10,487 s on 16 vCPUs (AMD EPYC).", "first guesses at the step's saddles with the learned potential PET-MAD and D3(BJ) (166 atoms): 471 s on 16 vCPUs (Intel Xeon).", "searches for saddles and their ends with a learned potential, and not DFT, 3 runs (166 atoms): 35 to 327 s each on one shared H100.", "turning groups about their bonds, with no energies: 3 s on 4 vCPUs (Intel Xeon).", "relaxations with a learned potential, and not DFT, 2 runs (158 to 166 atoms): 55 to 84 s each on one shared H100.", "checks of the proposed structures with the learned potential PET-MAD and D3(BJ), 2 runs (166 atoms): 73 to 465 s each on 8 vCPUs (AMD EPYC, Intel Xeon).", "r²SCAN+rVV10 relaxation in our DFT code, with the learned potential PET-MAD choosing the steps, 12 runs (144 to 166 atoms): 39 to 94 s each on 16 vCPUs (AMD EPYC).", "r²SCAN+rVV10 single point in our DFT code, with a search for lower electronic states, 15 runs (144 to 166 atoms): 48 to 75 s each on 16 vCPUs (AMD EPYC).", "r²SCAN+rVV10 relaxation of a molecule in our DFT code, with the learned potential PET-MAD choosing the steps, 3 runs (8 to 22 atoms): 26 to 42 s each on 8 vCPUs (AMD EPYC, Intel Xeon).", "r²SCAN+rVV10 single point of a molecule in our DFT code, with a search for lower electronic states, 3 runs (8 to 22 atoms): 22 to 35 s each on 8 vCPUs (AMD EPYC).", "r²SCAN+rVV10 search for saddles and their ends in our DFT code, with the learned potential PET-MAD choosing the steps (166 atoms): 3,054 s on 16 vCPUs (AMD EPYC).", "search for the lowest product with the learned potential PET-MAD and D3(BJ) (166 atoms): 977 s on 16 vCPUs (AMD EPYC).", "rev-vdW-DF2 single point in our DFT code, with a search for lower electronic states, 2 runs (144 to 158 atoms): 39 to 46 s each on 16 vCPUs (AMD EPYC).", "RPBE single point in our DFT code, with a search for lower electronic states, 2 runs (144 to 158 atoms): 25 to 28 s each on 16 vCPUs (AMD EPYC).", "HSE06-D3(BJ) single point in our DFT code, with a search for lower electronic states, 2 runs (144 to 158 atoms): 14 to 16 s each on one H200.", "ωB97M-V single point in our DFT code, with a search for lower electronic states, 2 runs (144 to 158 atoms): 24 to 25 s each on one H200.", "rev-vdW-DF2 single point of a molecule in our DFT code, with a search for lower electronic states, 2 runs (8 to 22 atoms): 18 to 41 s each on 8 vCPUs (AMD EPYC).", "RPBE single point of a molecule in our DFT code, with a search for lower electronic states, 2 runs (8 to 22 atoms): 10 to 23 s each on 8 vCPUs (AMD EPYC, Intel Xeon).", "HSE06-D3(BJ) single point of a molecule in our DFT code, with a search for lower electronic states (22 atoms): 15 s on one H200.", "ωB97M-V single point of a molecule in our DFT code, with a search for lower electronic states (22 atoms): 17 s on one H100.", "HSE06-D3(BJ) single point of a molecule in our DFT code, with a search for lower electronic states (8 atoms): 22 s on 8 vCPUs (Intel Xeon).", "ωB97M-V single point of a molecule in our DFT code, with a search for lower electronic states (8 atoms): 56 s on 8 vCPUs (AMD EPYC).", "rev-vdW-DF2 single points on 4 structures in our DFT code, with a search for lower electronic states (166 atoms): 131 s on 16 vCPUs (AMD EPYC).", "RPBE single points on 4 structures in our DFT code, with a search for lower electronic states (166 atoms): 124 s on 16 vCPUs (AMD EPYC).", "HSE06-D3(BJ) single points on 4 structures in our DFT code, with a search for lower electronic states (166 atoms): 68 s on one H200.", "ωB97M-V single points on 4 structures in our DFT code, with a search for lower electronic states (166 atoms): 89 s on one H200.", "r²SCAN+rVV10 force constants by finite differences in our DFT code, 5 runs (144 to 166 atoms): 328 to 660 s each on 16 vCPUs (AMD EPYC).", "r²SCAN+rVV10 force constants by finite differences in our DFT code, 2 runs (8 to 22 atoms): 113 to 540 s each on 8 vCPUs (Intel Xeon)."]}